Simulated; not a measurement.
{"formula": "Li2SiO3", "space_group": "Cmc2_1", "property": "the band gap in LAK, TASK, mTASK or HLE17, semilocal stand-ins for a hybrid", "method": {"name": "a meta-GGA made for gaps, starting from the crystal as relaxed in r²SCAN", "program": "VASP 6.6.1", "settings": {"functional": "LAK"}, "run_in": "LAK", "in_general": "Each meta-GGA is self-consistent on the ground state's structure and magnetic order, without spin–orbit coupling. In our tests against measured gaps, mean errors for s–p semiconductors and wide-gap insulators were: TASK +0.1 and −0.5 eV, mTASK +0.4 and +0.5, LAK −0.2 and −2.4, HLE17 −0.3 and −1.7, and r²SCAN −0.6 and −2.5. All were low for oxides with empty d shells, and TASK averaged −0.7 in oxides and fluorides. VASP gives the levels, and our own scripts find the band edges. Any check in GPAW calls Libxc through a wrapper of our own for LAK and HLE17, and makes some of its PAW files afresh."}, "values": {"band_gap_in_LAK_in_eV": 6.21, "excess_of_the_least_direct_gap_over_the_band_gap_in_LAK_in_eV": 0.3}, "structure": {"cell": {"a": 9.354, "b": 5.364, "c": 4.665}, "sites": [["Li", "8b", 0.1741, 0.1562, 0], ["Si", "4a", 0, 0.3282, 0.4959], ["O", "4a", 0, 0.3844, 0.8503], ["O", "8b", 0.1452, 0.1902, 0.4127]], "relaxed_in": "r²SCAN", "starting_structure": "a measured one from the Crystallography Open Database"}, "notes_on_the_results": {"notes": ["Band gap in LAK, by VASP, on the structure that r²SCAN gave: 6.21 eV, indirect, from the zone-boundary point k = (0, 0, 0.5) to Γ. The least direct gap is 6.52 eV, at Γ. Here k is in the reciprocal axes of the conventional cell.", "Band gap in r²SCAN itself, by our DFT code in the ground state: 6.07 eV, indirect, from the zone-boundary point k = (0, 0, 0.5) to Γ."]}, "run_times": {"this_calculation": ["VASP, LAK ground state and band-edge search (12 atoms, 96 k-points): 1.9 min on 16 vCPUs (AMD EPYC)."]}}